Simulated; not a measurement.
{"formula": "Ca3Mn3(AsO4)4", "space_group": "P2_1/c", "property": "effective masses", "method": {"name": "r²SCAN+U without spin–orbit coupling or phonons, as the bare bands' conductivity masses, averaged over each edge's carriers at 300 K", "program": "The DFT code and BoltzTraP2 26.3.1"}, "notes": ["A carrier's mass is the harmonic mean over directions.", "The distance to the next band is the least at one k-point, among the states within 0.1 eV of the edge.", "The moments are held in their order, which a real crystal may have lost at 300 K. Another order, even of nearly the same energy, can halve or double a heavy mass.", "Values are capped at 50 mₑ. A heavier mass is only rough, and the interpolation's noise can make it far too light.", "These masses can depend strongly on the U, and with the same U two codes differed by a quarter in one of our tests. Real carriers in such a crystal may hop as small polarons, which are left out.", "The remaining notes are on the crystal's structure and ground state.", "In our tests on oxides of divalent Mn or Ni, the gap in r²SCAN with a U was mostly too narrow, by up to 1.8 eV.", "r²SCAN+U can choose the wrong magnetic order, or give one to a crystal that really has none."], "caution": "Some of these results are doubtful; see the notes after them.", "values": {"electron_mass_mₑ": 0.48, "electron_masses_by_direction_mₑ": {"at 16° from c": 0.52, "across that direction": 0.47}, "electron_density_of_states_mass_mₑ": 0.48, "effective_density_of_conduction_states_at_300_K_per_cm3": 8.2e+18, "distance_to_the_next_conduction_band_of_its_spin_eV": 0.5, "hole_mass_mₑ": "over 50", "hole_masses_by_direction_mₑ": {"along b": "over 50", "at 19° from the normal to the ab plane": "over 50", "at 19° from a": "over 50"}, "hole_density_of_states_mass_mₑ": 16, "effective_density_of_valence_states_at_300_K_per_cm3": 1.6e+21, "distance_to_the_next_valence_band_of_its_spin_eV": 0.0}, "structure": {"cell": {"a": 9.104, "b": 5.164, "c": 17.371, "beta": 117.09}, "sites": [["Ca", "2a", 0, 0, 0], ["Ca", "4e", 0.3124, 0.0425, 0.2702], ["Mn", "2d", 0.5, 0, 0.5], ["Mn", "4e", 0.1936, 0.5223, 0.3776], ["As", "4e", 0.0362, 0.5147, 0.1547], ["As", "4e", 0.4377, 0.5098, 0.6008], ["O", "4e", 0.035, 0.6565, 0.6416], ["O", "4e", 0.0893, 0.1476, 0.589], ["O", "4e", 0.1533, 0.5725, 0.8556], ["O", "4e", 0.1808, 0.0533, 0.7569], ["O", "4e", 0.2584, 0.5521, 0.511], ["O", "4e", 0.4198, 0.1959, 0.9134], ["O", "4e", 0.4363, 0.6192, 0.6906], ["O", "4e", 0.4919, 0.7029, 0.8924]], "relaxed_in": "r²SCAN+U (U = 1.7 eV on Mn)", "starting_structure": "a calculated one from the Alexandria database"}, "ground_state": {"method": "r²SCAN+U", "program": "dft", "energy_above_hull_meV_per_atom": 5, "magnetic_order": "antiferromagnetic"}, "notes_on_the_results": {"notes": ["Holes: 52 mₑ along b, 100 at 19° from the normal to the ab plane and 190 at 19° from a, with a harmonic mean of 87. Their density-of-states mass, with all bands and valleys, is 15.9 mₑ. At the edge's own wavevector, the next band of its spin lies 0.03 eV lower. Among the states within 0.1 eV of the edge, that vertical distance falls to zero.", "The magnetic cell is twice as large as the crystal's primitive cell. That folds the bands, so the next band can be the same one, brought from another wavevector.", "A check of the slopes at some points suggests that the interpolation makes the holes about 8% too heavy."], "on_the_method": {"known_error": "We have no test on magnets or on bands as narrow as its holes', whose masses depend strongly on the functional and the U, and whose real carriers often hop as small polarons."}}, "run_times": {"this_property": ["r²SCAN+U single point with band energies, 10 runs (104 atoms, 30 k-points, spin-polarised): from 6.7 min (bands at 17 k-points) to 35 min (bands at 108 k-points) on 16 vCPUs (Intel Xeon), summing to 3.7 h.", "BoltzTraP2, band interpolation and Boltzmann transport (104 atoms, 16 bands, 214 irreducible k-points): 7 s on 4 vCPUs (Intel Xeon).", "Together these used 59 vCPU-hours."]}}